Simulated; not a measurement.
{"material": "amorphous Fe₆₇B₁₅Mo₁₀Al₈", "nominal_atomic_percent": {"Al": 8.0, "B": 15.0, "Fe": 67.0, "Mo": 10.0}, "how_its_cells_were_made": "The learned potential PET-OMat-S 1.0 cooled 4 melts of about 100 atoms (starting temperature 2800 to 3100 K) at 78 to 86 K/ps, with its pressure corrected to DFT's, to 45% of their starting temperature, and then to 300 K in a few ps. VASP, in r²SCAN at one k-point, with collinear spin from a ferromagnetic start, then relaxed each glass's atoms and volume at 0 K. So fast a quench leaves more disorder than a real glass has, and the composition may really crystallise or unmix.", "cell": "Number 3 of 4. One cell's values scatter about the glass's.", "atoms_in_the_cell": {"Al": 8, "B": 14, "Fe": 65, "Mo": 10}, "structure": {"method": "A learned potential's quench, relaxed in r²SCAN by VASP.", "cubic_cell_side_angstrom": 10.401, "positions_angstrom": {"Al": [[0.13, 0.73, 8.31], [8.5, 8.05, 3.86], [7.76, 1.92, 1.74], [3.76, 1.14, 4.05], [5.65, 3.01, 7.44], [4.1, 9.29, 7.14], [3.99, 6.08, 3.5], [1.67, 3.93, 5.53]], "B": [[7.54, 6.16, 8.98], [3.26, 2.65, 10.34], [10.15, 5.07, 5.1], [8.48, 5.69, 4.66], [0.04, 7.06, 7.68], [0.64, 9.46, 2.23], [5.57, 7.91, 3.94], [5.15, 2.84, 5.05], [7.84, 3.6, 7.17], [8.79, 9.66, 0.18], [2.87, 3.23, 8.71], [5.11, 5.59, 1.53], [7.41, 0.28, 6.53], [4.39, 10.12, 1.3]], "Fe": [[4.42, 9.29, 9.7], [1.64, 6.75, 8.97], [0.33, 3.64, 3.47], [5.53, 10.03, 3.1], [9.73, 3.37, 8.6], [6.38, 2.04, 9.84], [8.72, 5.36, 6.93], [0.15, 9.03, 7.09], [2.07, 0.22, 6.32], [8.81, 10.1, 2.25], [0.67, 5.16, 7.3], [4.42, 4.71, 5.59], [4.5, 7.03, 6.09], [9.91, 5.98, 3.05], [6.95, 6.85, 5.6], [10.22, 8.34, 9.44], [2.12, 7.68, 6.77], [5.34, 0.86, 5.96], [3.22, 6.2, 0.61], [3.98, 7.06, 8.69], [2.6, 10.11, 2.47], [2.12, 9.49, 8.63], [3.18, 3.53, 3.8], [1.15, 2.13, 9.99], [2.84, 0.59, 0.31], [9.74, 8.06, 1.5], [6.88, 4.42, 5.33], [7.15, 8.33, 1.87], [9.62, 3.19, 5.98], [3.4, 2.41, 6.24], [1.81, 5.06, 2.31], [8.27, 5.85, 0.93], [9.88, 7.06, 5.66], [7.87, 7.88, 10.07], [7.63, 0.05, 4.38], [7.47, 4.16, 9.23], [7.35, 2.15, 5.66], [9.64, 5.76, 9.27], [3.83, 4.02, 1.51], [6.0, 5.58, 7.58], [8.37, 9.84, 8.49], [9.1, 1.82, 3.91], [6.28, 1.96, 3.58], [1.25, 1.66, 4.58], [2.1, 2.51, 1.85], [4.81, 1.8, 1.47], [0.22, 1.23, 2.2], [8.01, 1.76, 7.94], [8.39, 8.98, 6.1], [9.61, 0.73, 6.03], [8.93, 1.42, 10.16], [6.56, 4.01, 1.11], [6.07, 0.13, 8.22], [6.2, 8.01, 8.07], [1.34, 2.68, 7.47], [1.73, 4.45, 9.95], [0.55, 6.23, 0.76], [5.44, 4.06, 3.27], [8.49, 7.5, 7.78], [0.37, 10.27, 0.3], [5.94, 6.53, 10.29], [3.11, 5.0, 7.55], [8.19, 3.99, 3.24], [6.06, 9.06, 5.61], [1.86, 7.6, 2.67]], "Mo": [[0.52, 9.16, 4.41], [6.52, 10.18, 0.44], [4.68, 4.29, 9.64], [1.74, 6.32, 4.76], [4.58, 7.98, 1.84], [3.41, 8.7, 4.51], [2.11, 8.45, 0.44], [9.87, 3.75, 0.97], [6.76, 6.15, 3.0], [3.79, 1.28, 8.52]]}}, "density": {"method": "The volume that VASP's r²SCAN gave after the learned potential's quench.", "known_error": "Against 31 measured amorphous metals it was 3% high on average, and its root-mean-square error in a change was 9%.", "g_per_cm3": 7.32}}